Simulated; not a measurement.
{"formula": "MnCoRuSb", "space_group": "F-43m", "property": "relaxed structure and formation energy", "method": {"name": "r²SCAN", "program": "dft", "known_error": "On magnetic metals in our tests, it missed measured formation enthalpies by 0.08 eV per atom and volumes by 2% on average. Its competing phases and elements may have used any of our builds. Put on one zero, their energies agreed within 0.13 meV per atom in nine of ten, but about one magnetic run in fifty ended in another state."}, "notes": ["A learned potential took the relaxation's first steps, and DFT finished it. No distortion of lower symmetry was looked for, except any that an order of spins or orbitals brings, so the crystal may be unstable against one.", "The values with spin–orbit coupling rest on a further run, with no atom moved and the spins started along c. All the others leave it out.", "The hull is built from a list of measured and predicted phases of these elements, in the same method. Most of those were relaxed by a learned potential and then loosely by DFT, which in a few left the potential's cell as it was.", "In our tests the cohesive energies of 22 transition metals missed by 0.4 eV per atom on average, and a compound carries its elements' errors in proportion.", "The states at the Fermi level are averaged over about 0.1 eV.", "Our list of phases has no other structure of this formula, so none was compared.", "r²SCAN puts the magnetic metals Cr, Fe and Co too low in energy beside many of their compounds, so one that has been made can seem unstable, most of all where that element is among its competing phases. In our tests, the formation energies of CoSb, Co₂P, Zr₂Co, HfCo₂, FeGe, FeSi and Cr₃Si lay about 0.1 to 0.2 eV per atom above measured ones, but those of Pt's alloys with Cr or Fe (CrPt₃, FePt, FePt₃ and Fe₃Pt) lay about as far below.", "r²SCAN can give a metal moments that are too large, or that the real one lacks, and can choose the wrong order."], "structure": {"cell": {"a": 6.114}, "sites": [["Mn", "4a", 0, 0, 0], ["Co", "4c", 0.25, 0.25, 0.25], ["Ru", "4d", 0.75, 0.75, 0.75], ["Sb", "4b", 0.5, 0.5, 0.5]], "relaxed_in": "r²SCAN", "before_relaxation": {"source": "a calculated one from the Open Quantum Materials Database", "space_group": "F-43m", "cell": {"a": 6.133}, "sites": [["Mn", "4a", 0, 0, 0], ["Co", "4c", 0.25, 0.25, 0.25], ["Ru", "4d", 0.75, 0.75, 0.75], ["Sb", "4b", 0.5, 0.5, 0.5]]}}, "values": {"formation_energy_eV_per_atom": -0.177, "energy_above_hull_meV_per_atom": 43, "cohesive_energy_eV_per_atom": 4.38, "band_gap_eV": 0.0, "states_at_fermi_level_per_eV_per_atom": 0.32, "unenhanced_sommerfeld_coefficient_mJ_per_K2_per_mol_of_atoms": 0.74, "density_g_per_cm3": 9.79, "volume_Å3_per_atom": 14.28, "magnetic_order": "ferromagnetic", "kind_of_order_is_decided_in_this_method": true, "net_moment_μB_per_formula_unit": 5.02, "formation_energy_with_spin_orbit_eV_per_atom": -0.172, "band_gap_with_spin_orbit_eV": 0.0, "states_at_fermi_level_with_spin_orbit_per_eV_per_atom": 0.32, "dimensions_of_bonding": 3, "is_polar": false, "nearest_neighbours_Å": {"Co–Sb": 2.65, "Mn–Co": 2.65, "Mn–Ru": 2.65}, "neighbours": {"Mn": "4 Co at 2.65 Å, 4 Ru at 2.65 Å and 6 Sb at 3.06 Å", "Co": "4 Sb at 2.65 Å, 4 Mn at 2.65 Å and 6 Ru at 3.06 Å", "Ru": "4 Mn at 2.65 Å, 4 Sb at 2.65 Å and 6 Co at 3.06 Å", "Sb": "4 Co at 2.65 Å, 4 Ru at 2.65 Å and 6 Mn at 3.06 Å"}, "lowest_mixture_of_other_formulas": [{"formula": "MnCo2", "space_group": "Cmmm", "share_of_atoms": 0.333, "formation_energy_eV_per_atom": -0.151, "structure_is_from": "our own calculations"}, {"formula": "Ru2MnSb", "space_group": "Fm-3m", "share_of_atoms": 0.333, "formation_energy_eV_per_atom": -0.24, "structure_is_from": "the Materials Project"}, {"formula": "RuSb2", "space_group": "Pnnm", "share_of_atoms": 0.25, "formation_energy_eV_per_atom": -0.286, "structure_is_from": "the Materials Project"}, {"formula": "Mn2Co", "space_group": "I4/mmm", "share_of_atoms": 0.083, "formation_energy_eV_per_atom": -0.227, "structure_is_from": "our own calculations"}], "energy_above_that_mixture_meV_per_atom": 43}, "notes_on_the_results": {"notes": ["The formation energy is relative to antiferromagnetic δ-Mn (lower in r²SCAN than its usual form), ferromagnetic fcc Co (lower in r²SCAN than its usual form), hcp Ru and rhombohedral Sb."]}, "run_times": {"relaxation_and_ground_state": ["The learned potential PET-OMat, first guess at the structure, which DFT may not use (4 atoms): 13 s on 4 vCPUs (AMD EPYC).", "r²SCAN single point, 9 runs (spin-polarised): from 6 s (4 atoms, 6×6×6 k-mesh) to 54 s (16 atoms, 256 k-points, light settings) on 4 vCPUs (AMD EPYC), summing to 3.3 min.", "r²SCAN single point, 3 runs (spin-polarised): from 12 s to 14 s (both of those: 16 atoms, 256 k-points, light settings) on 16 vCPUs (AMD EPYC), summing to 38 s.", "r²SCAN relaxation (4 atoms, 9×9×9 k-mesh, spin-polarised, 5 steps): 11 s on 4 vCPUs (AMD EPYC).", "r²SCAN relaxation, 3 runs (spin-polarised): from 12 s (4 atoms, 15×15×15 k-mesh, 4 steps) to 15 s (8 atoms, 392 k-points, 5 steps) on 16 vCPUs (AMD EPYC), summing to 41 s.", "r²SCAN single point with band energies, 3 runs (4 atoms, 15×15×15 k-mesh, spin-polarised): from 17 s (bands at 17 k-points) to 37 s (bands at 132 k-points) on 4 vCPUs (AMD EPYC), summing to 71 s.", "r²SCAN single point with density of states (4 atoms, 13×13×13 k-mesh, spin-polarised): 19 s on 4 vCPUs (AMD EPYC).", "r²SCAN+SOC single point with density of states (4 atoms, 13×13×13 k-mesh): 36 s on 16 vCPUs (AMD EPYC).", "Together these used 51 vCPU-minutes."]}}